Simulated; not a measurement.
{"formula": "ScNi2Si3", "space_group": "I4/mmm", "property": "plasma frequency and Fermi velocity", "method": {"name": "r²SCAN", "program": "The DFT code and BoltzTraP2 26.3.1", "known_error": "In our tests on 28 metals, its plasma frequencies missed the measured ones by 13% in the median and were mostly too high, most of all in the magnets Fe and FeSn, at 1.7 and 2.6 times the measured."}, "notes": ["BoltzTraP2 interpolated the bands from 741 irreducible k-points. The sums over the Fermi surface are at 300 K, without spin–orbit coupling. The plasma frequency is Drude's, unscreened. All electrons are taken to have one mean free path λ, which isn't calculated. Correlations that make electrons heavier are left out.", "These are the figures of the magnetic order that is given, and can change much with that order."], "caution": "The crystal's structure or ground state is in some doubt; see the notes after the results.", "values": {"plasma_frequency_eV": 3.99, "rms_fermi_velocity_1e5_m_per_s": 4.83, "resistivity_times_mean_free_path_1e-16_ohm_m2": 16.4, "lowest_plasma_frequency_eV": 2.39, "highest_plasma_frequency_eV": 4.58, "resistivity_times_mean_free_path_along_best_axis_1e-16_ohm_m2": 12.8, "resistivity_times_mean_free_path_along_worst_axis_1e-16_ohm_m2": 37.0, "spin_polarisation_of_current_percent": 19}, "structure": {"cell": {"a": 3.774, "c": 23.645}, "sites": [["Sc", "4e", 0, 0, 0.1499], ["Ni", "4d", 0, 0.5, 0.25], ["Ni", "4e", 0, 0, 0.4005], ["Si", "4e", 0, 0, 0.3061], ["Si", "8g", 0, 0.5, 0.05]], "relaxed_in": "r²SCAN", "starting_structure": "a calculated one from the Materials Project"}, "ground_state": {"method": "r²SCAN", "program": "dft", "energy_above_hull_meV_per_atom": 12, "magnetic_order": "ferromagnetic", "kind_of_order_is_decided_in_this_method": false}, "notes_on_the_results": {"notes": ["The plasma frequency is 4.58 eV in the ab plane and 2.39 along c, with a root mean square of 3.99.", "The resistivity times λ is 12.8 × 10⁻¹⁶ Ω m² in the ab plane and 37.0 along c, with a harmonic mean of 16.4.", "The mean plasma frequency is 3.08 eV for the majority spin and 2.53 eV for the minority spin, which add in squares. In these sums the two spins have 0.18 and 0.18 states per eV and atom, with root-mean-square velocities of 5.30 and 4.32 × 10⁵ m/s. With one relaxation time, the current's spin polarisation is 19%, in favour of the majority spin.", "The remaining notes are on the crystal's structure and ground state.", "The magnetic order is undecided, since the lowest states are too close to rank with confidence. DFT often gives a metal weak moments that the real one lacks, so this one's may not be real."]}, "run_times": {"this_property": ["r²SCAN single point with band energies, 8 runs (12 atoms, 784 k-points, spin-polarised): from 23 s (bands at 65 k-points) to 65 s (bands at 320 k-points) on 16 vCPUs, summing to 5.7 min.", "BoltzTraP2, band interpolation and Boltzmann transport, 4 runs (12 atoms, 13 bands): from 6 s (65 irreducible k-points) to 10 s (302 irreducible k-points) on 4 vCPUs (Intel Xeon), summing to 31 s.", "Together these used 92 vCPU-minutes."]}}